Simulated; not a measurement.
{"formula": "Ti2Pd9Cu", "space_group": "P4/mmm", "property": "electric field gradients and quadrupole couplings", "method": {"name": "r²SCAN", "program": "our DFT code", "known_error": "In our tests on 74 crystals, 83 quadrupole couplings of various elements lay typically 10% from the measured ones, and within 25% four times in five, though small ones can be far off."}, "notes": ["The gradients are for atoms at rest. Vzz is the tensor's principal value of largest size. A coupling is the size of eQVzz/h, for the isotope's tabulated quadrupole moment Q (Stone, IAEA, INDC(NDS)-0833, 2021). A site's number counts its element's sites in the structure's order."], "caution": "Some of these results are doubtful; see the notes after them.", "values": {"sites": {"Ti": {"Vzz_1e21_V_per_m2": -0.06, "asymmetry": 0.0, "isotope": "49Ti", "quadrupole_coupling_size_MHz": 0.362, "highest_NQR_line_MHz": 0.078}, "Pd1": {"Vzz_1e21_V_per_m2": -0.96, "asymmetry": 0.0, "isotope": "105Pd", "quadrupole_coupling_size_MHz": 15.4, "highest_NQR_line_MHz": 4.62}, "Pd2": {"Vzz_1e21_V_per_m2": -7.37, "asymmetry": 0.45, "isotope": "105Pd", "quadrupole_coupling_size_MHz": 118, "highest_NQR_line_MHz": 34.0}, "Pd3": {"Vzz_1e21_V_per_m2": -7.53, "asymmetry": 0.0, "isotope": "105Pd", "quadrupole_coupling_size_MHz": 120, "highest_NQR_line_MHz": 36.1}, "Pd4": {"Vzz_1e21_V_per_m2": -5.35, "asymmetry": 0.37, "isotope": "105Pd", "quadrupole_coupling_size_MHz": 85.3, "highest_NQR_line_MHz": 24.9}, "Cu": {"Vzz_1e21_V_per_m2": 0.84, "asymmetry": 0.0, "Vzz_axis": "along c", "isotope": "63Cu", "quadrupole_coupling_size_MHz": 4.49, "highest_NQR_line_MHz": 2.25}}}, "structure": {"cell": {"a": 3.889, "c": 11.58}, "sites": [["Ti", "2g", 0, 0, 0.3259], ["Pd", "1c", 0.5, 0.5, 0], ["Pd", "2e", 0, 0.5, 0.5], ["Pd", "2h", 0.5, 0.5, 0.3346], ["Pd", "4i", 0, 0.5, 0.1685], ["Cu", "1a", 0, 0, 0]], "relaxed_in": "r²SCAN", "starting_structure": "a calculated one from the Alexandria database"}, "ground_state": {"method": "r²SCAN", "program": "our DFT code", "energy_above_hull_meV_per_atom": 7, "magnetic_order": "none"}, "notes_on_the_results": {"notes": ["At Cu, a coarser mesh of k-points changes the gradient by 9%.", "By Löwdin's projections, Cu's d orbitals hold 9.77 electrons, and dxy + dx²−y² − (dxz + dyz)/2 − dz² is 0.00, with z along the axis of Vzz. These counts move charge from anions to cations, so they compare only between sites with like neighbours, and to about 0.03 electron. A positive imbalance makes Vzz more positive, but uneven p orbitals, which aren't counted, often outweigh it.", "The gradient at Pd1, Pd2, Pd3 and Pd4 is what is left of large parts that cancel. In our repeats of gradients over 0.3 × 10²¹ V/m² that passed our other checks, our DFT code's and VASP's sizes differed by over a quarter at 3 of 36 sites of Pd and 12 of 55 of Pt.", "At Ti, Pd1, Pd2, Pd3 and Pd4, a coarser mesh of k-points may change the gradient by up to a quarter, or by 0.04 × 10²¹ V/m² where it is small."]}, "run_times": {"this_property": ["Our DFT code, r²SCAN single point with electric field gradients (12 atoms, 1,024 k-points): 15 s on 16 vCPUs (AMD EPYC).", "Our DFT code, r²SCAN single point with electric field gradients (12 atoms, 486 k-points): 33 s on 4 vCPUs (AMD EPYC).", "Our DFT code, r²SCAN single point (12 atoms, 486 k-points): 42 s on 4 vCPUs (AMD EPYC).", "Together these used 9.0 vCPU-minutes."]}}